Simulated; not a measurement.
{"subject": "Diffusion of Ta along the Σ11 (332)[1-10] symmetric tilt boundary of Cu (fcc)", "series": ["Solutes and the host's own atoms diffusing along the Σ11 (332)[1-10] symmetric tilt boundary of Cu (fcc), in which the moving element changes", "Diffusion of Ta along grain boundaries of Cu (fcc), in which the boundary changes", "Diffusion of Ta along the Σ11 (332)[1-10] symmetric tilt boundary of metals, in which the host changes"], "method": "Plane-wave PAW r²SCAN, at a cutoff of 450 eV, with no spin–orbit coupling, zero-point energy, tunnelling or entropy. The periodic cell has 248 sites and one defect, 10.1 Å from its images. Its size is fixed, as are the atoms at its second boundary, 12.1 Å away. The perfect crystal's cell has 108 sites, and meshes that are about as dense. A learned potential proposed the defect's forms and the hops between them, some of several atoms at once, within about 4.5 Å of the boundary. An optimiser of ours then relaxed on r²SCAN's forces the forms that might be lowest, and the forms and saddles of the lowest routes, aiming at 0.03 eV/Å, on 4 k-points and with a Gaussian smearing of 0.25 eV. It passed by those of the host's hops that the potential, corrected by the case's DFT results, put about 0.3 eV or more under their route's top. Hops in which atoms pass from site to site in a ring round the cell were left out. Each relaxed hop was traced from end to end, in steps that move no atom by more than about 1 Å, so a short one may have no points but its ends and its top. No frequencies were calculated. Each energy is a single point on 21 k-points, with a search for lower electronic states, extrapolated from a smearing of 0.15 eV. There the program solves a few k-points and interpolates to the rest, and the search's trials take a coarser mesh. The other methods are such single points on r²SCAN's deciding structures, on 21 k-points, scaled to their own volume of Cu: PBEsol (360 eV, lengths × 0.9964) and RPBE (360 eV, lengths × 1.0269). Lengths, charges and moments are r²SCAN's. A route is a chain of hops that carries Ta on without end, at least partly along the named direction, and its migration barrier is its highest point over that defect's lowest form. A guest and its vacancy or extra atom travel together, within about half the cell's width, so routes on which they part are left out. Each activation energy counts from the lowest state in its own cell, so where the boundary binds the mover it can have a higher one than the crystal and still carry more. An activation energy adds the cost of forming that defect from the lowest state of Ta in the same cell, with the host's atoms taken from or given to the perfect crystal.", "known_errors": "In random cases without a gap, a second search, twice as hard and on another potential, changed the easiest direction's value by 0.03 eV on average (2% of the mean value), and by over 0.1 eV in 4 of 32, and the other direction's by 0.02 eV on average (1% of the mean value), and by over 0.1 eV in 3 of 32. In tests, mostly of metals' grain boundaries, a new search in a cell of about twice the area changed the easiest direction's value by 0.15 eV on average (8% of the mean value), and by over 0.1 eV in 7 of 12, and the other direction's by 0.13 eV on average (6% of the mean value), and by over 0.1 eV in 3 of 11. One ordered boundary or interface at 0 K isn't a real one, which is more disordered and has many routes.", "lab_check": "This sort missed its lab check, of activation energies in metals. Differences between guests in one metal were off by 0.41 eV, or 148% of their measured size. Differences between metals' self-diffusion were off by 0.50 eV, or 54% of their measured size. Most guests' measurements are of the triple product, which includes segregation, and were compared with the route's top over the guest in the perfect crystal. The median of three of our higher-energy boundaries stood for a polycrystal. Each was taken in its easiest direction, though a real polycrystal needs the harder ones too.", "clean_boundary": {"method": "r²SCAN", "crystal": "fcc", "sigma": 11, "disorientation_deg": 50.48, "energy_J_m2": 0.771, "excess_volume_A": 0.24, "work_of_separation_J_m2": 2.65, "roomiest_hole_radius_A": 2.02, "roomiest_hole_radius_in_the_bulk_A": 1.79, "repeat_in_coincidence_cells": 1, "found_by": "A search of 1,352 trials on interatomic potentials, ranked by the learned PET-MAD, varied the grains' slide, the boundary's number of atoms and its repeat, at the crystal's composition. r²SCAN relaxed the lowest candidates, and this is the lowest of those that ended soundly, or the simplest that ties with it."}, "in_the_perfect_crystal": [{"defect": "Ta on a site", "searched": {"PET-MAD": {"starts": 5, "forms": 1}, "r²SCAN": {"forms": 1}}, "forms": [{"form": "A", "Ta": {"neighbours_A": {"Cu": [2.59, 2.59, 2.59, 2.59, 2.59, 2.59, 2.59, 2.59, 2.59, 2.59, 2.59, 2.59]}, "next_atom_beyond_those_A": 3.57, "Voronoi_volume_A3": 12.3, "from_the_nearest_Cu_site_A": 0.0, "Bader_charge_e": 1.18, "moment_muB": 0.0}, "over_the_lowest_form_eV": {"r²SCAN": 0.0}}], "lowest_form_over_the_lowest_state_of_Ta_here_eV": {"r²SCAN": 0.0, "PBEsol": 0.0, "RPBE": 0.0}}, {"defect": "Ta in place of Cu, with one Cu vacancy", "searched": {"PET-MAD": {"starts": 20, "forms": 6, "paths": 8}, "r²SCAN": {"forms": 6, "paths": 2}}, "forms": [{"form": "A", "Ta": {"neighbours_A": {"Cu": [2.59, 2.59, 2.59, 2.59, 2.59, 2.59, 2.59, 2.59, 2.6, 2.6, 2.6, 2.6]}, "next_atom_beyond_those_A": 3.57, "Voronoi_volume_A3": 12.3, "from_the_nearest_Cu_site_A": 0.01, "Bader_charge_e": 1.18, "moment_muB": 0.0}, "emptiest_Cu_site_before_it_was_emptied": {"neighbours_A": {"Cu": [2.53, 2.53, 2.53, 2.53, 2.53, 2.53, 2.53, 2.53, 2.53, 2.53, 2.53, 2.53]}, "next_atom_beyond_those_A": 3.58, "Voronoi_volume_A3": 11.4}, "nearest_atom_to_that_site_now_A": 2.48, "Ta_to_that_A": 6.68, "over_the_lowest_form_eV": {"r²SCAN": 0.0}}, {"form": "B", "Ta": {"neighbours_A": {"Cu": [2.55, 2.55, 2.55, 2.55, 2.58, 2.58, 2.64, 2.64, 2.64, 2.64, 2.67]}, "next_atom_beyond_those_A": 3.39, "Voronoi_volume_A3": 13.5, "from_the_nearest_Cu_site_A": 0.16, "Bader_charge_e": 1.19, "moment_muB": 0.0}, "emptiest_Cu_site_before_it_was_emptied": {"neighbours_A": {"Cu": [2.53, 2.53, 2.53, 2.53, 2.53, 2.53, 2.53, 2.53, 2.53, 2.53, 2.53, 2.53]}, "next_atom_beyond_those_A": 3.58, "Voronoi_volume_A3": 11.4}, "nearest_atom_to_that_site_now_A": 2.36, "Ta_to_that_A": 2.36, "over_the_lowest_form_eV": {"r²SCAN": 0.01}}, {"form": "C", "Ta": {"neighbours_A": {"Cu": [2.58, 2.58, 2.58, 2.58, 2.59, 2.59, 2.6, 2.6, 2.6, 2.6, 2.61, 2.62]}, "next_atom_beyond_those_A": 3.55, "Voronoi_volume_A3": 12.3, "from_the_nearest_Cu_site_A": 0.03, "Bader_charge_e": 1.18, "moment_muB": 0.0}, "emptiest_Cu_site_before_it_was_emptied": {"neighbours_A": {"Cu": [2.53, 2.53, 2.53, 2.53, 2.53, 2.53, 2.53, 2.53, 2.53, 2.53, 2.53, 2.53]}, "next_atom_beyond_those_A": 3.58, "Voronoi_volume_A3": 11.4}, "nearest_atom_to_that_site_now_A": 2.41, "Ta_to_that_A": 5.03, "over_the_lowest_form_eV": {"r²SCAN": 0.02}}, {"form": "D", "Ta": {"neighbours_A": {"Cu": [2.58, 2.58, 2.58, 2.59, 2.59, 2.59, 2.59, 2.59, 2.59, 2.59, 2.59, 2.59]}, "next_atom_beyond_those_A": 3.57, "Voronoi_volume_A3": 12.2, "from_the_nearest_Cu_site_A": 0.0, "Bader_charge_e": 1.17, "moment_muB": 0.0}, "emptiest_Cu_site_before_it_was_emptied": {"neighbours_A": {"Cu": [2.53, 2.53, 2.53, 2.53, 2.53, 2.53, 2.53, 2.53, 2.53, 2.53, 2.53, 2.53]}, "next_atom_beyond_those_A": 3.58, "Voronoi_volume_A3": 11.4}, "nearest_atom_to_that_site_now_A": 2.48, "Ta_to_that_A": 3.58, "over_the_lowest_form_eV": {"r²SCAN": 0.06}}], "lowest_form_over_the_lowest_state_of_Ta_here_eV": {"r²SCAN": 1.12, "PBEsol": 1.22, "RPBE": 0.97}, "main_hops": [{"hop": 1, "between_forms": ["B", "B"], "atoms_that_move_A": [["Ta", 2.2]], "Ta_at_the_top": {"neighbours_A": {"Cu": [2.45, 2.45, 2.45, 2.45, 2.75, 2.75, 2.75, 2.75]}, "next_atom_beyond_those_A": 3.27, "Voronoi_volume_A3": 15.1, "Bader_charge_e": 1.21, "moment_muB": 0.0}, "top_over_its_two_ends_eV": {"r²SCAN": [0.76, 0.76]}, "top_over_the_lowest_form_eV": {"r²SCAN": 0.77}}], "lowest_route_in_any_direction": {"hops_in_a_repeat": 5, "repeat_A": 2.53, "highest_hop": 1, "migration_barrier_eV": {"r²SCAN": 0.77, "PBEsol": 0.75, "RPBE": 0.79}}}, {"defect": "Ta as an interstitial, or on a site beside an interstitial Cu atom", "not_calculated": "The learned potential put this defect's forms, and any routes that it found, over 1 eV above another's."}], "at_the_boundary": [{"defect": "Ta on a site", "searched": {"PET-MAD": {"starts": 27, "forms": 11}, "r²SCAN": {"forms": 2}}, "forms": [{"form": "A", "Ta": {"height_A": 1.4, "neighbours_A": {"Cu": [2.56, 2.56, 2.58, 2.58, 2.64, 2.64, 2.7, 2.7, 2.78, 2.79, 2.79, 2.92, 2.94]}, "next_atom_beyond_those_A": 3.63, "Voronoi_volume_A3": 13.7, "from_the_nearest_Cu_site_A": 0.17, "Bader_charge_e": 1.21, "moment_muB": 0.0}, "over_the_lowest_form_eV": {"r²SCAN": 0.0}}], "lowest_form_over_the_lowest_state_of_Ta_here_eV": {"r²SCAN": 0.0, "PBEsol": 0.0, "RPBE": 0.0}}, {"defect": "Ta in place of Cu, with one Cu vacancy", "searched": {"PET-MAD": {"starts": 270, "forms": 227, "paths": 362}, "r²SCAN": {"forms": 21, "paths": 15, "further_tops_looked_at": 9}}, "forms": [{"form": "A", "Ta": {"height_A": 0.24, "neighbours_A": {"Cu": [2.65, 2.66, 2.66, 2.7, 2.7, 2.71, 2.72, 2.78, 2.79, 2.89, 2.91, 3.12, 3.18, 3.18]}, "next_atom_beyond_those_A": 3.53, "Voronoi_volume_A3": 15.4, "from_the_nearest_Cu_site_A": 0.91, "Bader_charge_e": 1.26, "moment_muB": 0.0}, "emptiest_Cu_site_before_it_was_emptied": {"height_A": 0.59, "neighbours_A": {"Cu": [2.35, 2.4, 2.42, 2.42, 2.46, 2.46, 2.51, 2.51, 2.53, 2.53]}, "next_atom_beyond_those_A": 3.18, "Voronoi_volume_A3": 11.5}, "nearest_atom_to_that_site_now_A": 1.55, "Ta_to_that_A": 1.55, "over_the_lowest_form_eV": {"r²SCAN": 0.0}}, {"form": "B", "Ta": {"height_A": 0.69, "neighbours_A": {"Cu": [2.45, 2.58, 2.59, 2.6, 2.63, 2.71, 2.71, 2.73, 2.74, 2.76, 2.81]}, "next_atom_beyond_those_A": 3.2, "Voronoi_volume_A3": 14.0, "from_the_nearest_Cu_site_A": 0.39, "Bader_charge_e": 1.25, "moment_muB": 0.0}, "emptiest_Cu_site_before_it_was_emptied": {"height_A": 0.59, "neighbours_A": {"Cu": [2.35, 2.4, 2.42, 2.42, 2.46, 2.46, 2.51, 2.51, 2.53, 2.53]}, "next_atom_beyond_those_A": 3.18, "Voronoi_volume_A3": 11.5}, "nearest_atom_to_that_site_now_A": 1.42, "Ta_to_that_A": 4.96, "host_atoms_well_off_their_sites": 1, "over_the_lowest_form_eV": {"r²SCAN": 0.63}}, {"form": "C", "Ta": {"height_A": 0.59, "neighbours_A": {"Cu": [2.54, 2.54, 2.6, 2.62, 2.64, 2.64, 2.65, 2.65, 2.66, 2.67, 2.71, 2.72]}, "next_atom_beyond_those_A": 3.5, "Voronoi_volume_A3": 13.0, "from_the_nearest_Cu_site_A": 0.13, "Bader_charge_e": 1.17, "moment_muB": 0.0}, "emptiest_Cu_site_before_it_was_emptied": {"height_A": 0.59, "neighbours_A": {"Cu": [2.35, 2.4, 2.42, 2.42, 2.46, 2.46, 2.51, 2.51, 2.53, 2.53]}, "next_atom_beyond_those_A": 3.18, "Voronoi_volume_A3": 11.5}, "nearest_atom_to_that_site_now_A": 1.48, "Ta_to_that_A": 4.03, "host_atoms_well_off_their_sites": 1, "over_the_lowest_form_eV": {"r²SCAN": 0.68}}, {"form": "D", "Ta": {"height_A": 0.7, "neighbours_A": {"Cu": [2.47, 2.52, 2.56, 2.62, 2.68, 2.72, 2.76, 2.77, 2.89, 2.98, 3.06, 3.07]}, "next_atom_beyond_those_A": 3.21, "Voronoi_volume_A3": 15.2, "from_the_nearest_Cu_site_A": 0.51, "Bader_charge_e": 1.25, "moment_muB": 0.0}, "emptiest_Cu_site_before_it_was_emptied": {"height_A": 0.65, "neighbours_A": {"Cu": [2.49, 2.49, 2.51, 2.51, 2.53, 2.53, 2.56, 2.59, 2.59, 2.6, 2.61, 2.61]}, "next_atom_beyond_those_A": 3.6, "Voronoi_volume_A3": 11.8}, "nearest_atom_to_that_site_now_A": 2.15, "Ta_to_that_A": 2.15, "over_the_lowest_form_eV": {"r²SCAN": 1.19}}, {"form": "E", "Ta": {"height_A": 0.46, "neighbours_A": {"Cu": [2.56, 2.56, 2.57, 2.57, 2.58, 2.59, 2.62, 2.62, 2.72, 2.72, 2.77]}, "next_atom_beyond_those_A": 3.38, "Voronoi_volume_A3": 13.9, "from_the_nearest_Cu_site_A": 0.21, "Bader_charge_e": 1.18, "moment_muB": 0.0}, "emptiest_Cu_site_before_it_was_emptied": {"height_A": 1.41, "neighbours_A": {"Cu": [2.46, 2.46, 2.46, 2.51, 2.51, 2.53, 2.53, 2.56, 2.58, 2.58, 2.65, 2.65]}, "next_atom_beyond_those_A": 3.53, "Voronoi_volume_A3": 11.5}, "nearest_atom_to_that_site_now_A": 2.35, "Ta_to_that_A": 2.36, "over_the_lowest_form_eV": {"r²SCAN": 1.32}}, {"form": "F", "Ta": {"height_A": 1.29, "neighbours_A": {"Cu": [2.53, 2.53, 2.57, 2.58, 2.58, 2.59, 2.59, 2.66, 2.66, 2.8, 2.81]}, "next_atom_beyond_those_A": 3.37, "Voronoi_volume_A3": 13.9, "from_the_nearest_Cu_site_A": 0.24, "Bader_charge_e": 1.2, "moment_muB": 0.0}, "emptiest_Cu_site_before_it_was_emptied": {"height_A": 0.65, "neighbours_A": {"Cu": [2.49, 2.49, 2.51, 2.51, 2.53, 2.53, 2.56, 2.59, 2.59, 2.6, 2.61, 2.61]}, "next_atom_beyond_those_A": 3.6, "Voronoi_volume_A3": 11.8}, "nearest_atom_to_that_site_now_A": 2.34, "Ta_to_that_A": 2.34, "over_the_lowest_form_eV": {"r²SCAN": 1.51}}], "lowest_form_over_the_lowest_state_of_Ta_here_eV": {"r²SCAN": 0.09, "PBEsol": 0.12, "RPBE": 0.14}, "main_hops": [{"hop": 1, "between_forms": ["C", "C"], "atoms_that_move_A": [["Cu", 2.48], ["Cu", 1.01], ["Cu", 1.01]], "Cu_at_the_top": {"height_A": 0.6, "neighbours_A": {"Cu": [2.22, 2.31, 2.37, 2.43, 2.43, 2.59, 2.6]}, "next_atom_beyond_those_A": 3.12, "Voronoi_volume_A3": 13.6, "Bader_charge_e": 0.01, "moment_muB": 0.0}, "top_over_its_two_ends_eV": {"r²SCAN": [0.61, 0.61]}, "top_over_the_lowest_form_eV": {"r²SCAN": 1.29}}, {"hop": 2, "between_forms": ["D", "C"], "atoms_that_move_A": [["Ta", 2.03], ["Cu", 1.68]], "Ta_at_the_top": {"height_A": 0.56, "neighbours_A": {"Cu": [2.53, 2.54, 2.56, 2.59, 2.66, 2.68, 2.94, 3.03, 3.03, 3.13, 3.16]}, "next_atom_beyond_those_A": 3.21, "Voronoi_volume_A3": 15.7, "Bader_charge_e": 1.22, "moment_muB": 0.0}, "top_over_its_two_ends_eV": {"r²SCAN": [0.12, 0.63]}, "top_over_the_lowest_form_eV": {"r²SCAN": 1.31}}, {"hop": 3, "between_forms": ["B", "one that isn't listed"], "atoms_that_move_A": [["Cu", 2.55], ["Cu", 1.09], ["Cu", 0.99]], "Cu_at_the_top": {"height_A": 0.61, "neighbours_A": {"Cu": [2.21, 2.32, 2.36, 2.4, 2.43, 2.61, 2.62]}, "next_atom_beyond_those_A": 3.07, "Voronoi_volume_A3": 13.5, "Bader_charge_e": 0.01, "moment_muB": -0.0}, "top_over_the_lowest_form_eV": {"r²SCAN": 1.32}}, {"hop": 4, "between_forms": ["B", "D"], "atoms_that_move_A": [["Cu", 2.2], ["Cu", 0.99]], "Cu_at_the_top": {"height_A": 0.6, "neighbours_A": {"Cu": [2.31, 2.34, 2.37, 2.39, 2.51, 2.56, 2.57, 2.71, 2.75]}, "next_atom_beyond_those_A": 3.03, "Voronoi_volume_A3": 13.0, "Bader_charge_e": 0.01, "moment_muB": 0.0}, "top_over_its_two_ends_eV": {"r²SCAN": [0.7, 0.14]}, "top_over_the_lowest_form_eV": {"r²SCAN": 1.32}}, {"hop": 5, "between_forms": ["one that isn't listed", "one that isn't listed"], "atoms_that_move_A": [["Cu", 2.45]], "Cu_at_the_top": {"height_A": 0.52, "neighbours_A": {"Cu": [2.35, 2.35, 2.39, 2.39, 2.61, 2.68, 2.77, 2.86], "Ta": [2.65]}, "next_atom_beyond_those_A": 3.39, "Voronoi_volume_A3": 14.3, "Bader_charge_e": -0.05, "moment_muB": 0.0}, "top_over_the_lowest_form_eV": {"r²SCAN": 1.9}}, {"hop": 6, "between_forms": ["one that isn't listed", "one that isn't listed"], "atoms_that_move_A": [["Cu", 2.37]], "Cu_at_the_top": {"height_A": 2.33, "neighbours_A": {"Cu": [2.37, 2.37, 2.41, 2.42, 2.65, 2.72, 2.79, 2.83]}, "next_atom_beyond_those_A": 3.08, "Voronoi_volume_A3": 14.4, "Bader_charge_e": 0.05, "moment_muB": 0.0}, "top_over_the_lowest_form_eV": {"r²SCAN": 1.94}}, {"hop": 7, "between_forms": ["E", "F"], "atoms_that_move_A": [["Ta", 2.14]], "Ta_at_the_top": {"height_A": 0.52, "neighbours_A": {"Cu": [2.48, 2.48, 2.49, 2.49, 2.69, 2.7, 2.79, 2.79, 2.81]}, "next_atom_beyond_those_A": 3.32, "Voronoi_volume_A3": 15.2, "Bader_charge_e": 1.19, "moment_muB": 0.0}, "top_over_its_two_ends_eV": {"r²SCAN": [0.63, 0.44]}, "top_over_the_lowest_form_eV": {"r²SCAN": 1.95}}, {"hop": 8, "between_forms": ["one that isn't listed", "one that isn't listed"], "atoms_that_move_A": [["Cu", 2.41]], "Cu_at_the_top": {"height_A": 3.23, "neighbours_A": {"Cu": [2.34, 2.36, 2.39, 2.4, 2.62, 2.63, 2.76, 2.79]}, "next_atom_beyond_those_A": 3.06, "Voronoi_volume_A3": 14.3, "Bader_charge_e": 0.03, "moment_muB": 0.0}, "top_over_the_lowest_form_eV": {"r²SCAN": 1.98}}], "lowest_route_along_[1-10]": {"hops_in_a_repeat": 7, "repeat_A": {"[1-10]": 2.53, "[11-3]": 0.0}, "highest_hop": 4, "migration_barrier_eV": {"r²SCAN": 1.32, "PBEsol": 1.38, "RPBE": 1.11}}, "lowest_route_along_[11-3]": {"hops_in_a_repeat": 42, "repeat_A": {"[1-10]": 0.0, "[11-3]": 11.86}, "highest_hop": 8, "migration_barrier_eV": {"r²SCAN": 1.98, "PBEsol": 2.06, "RPBE": 1.68}}}, {"defect": "Ta as an interstitial, or on a site beside an interstitial Cu atom", "searched": {"PET-MAD": {"starts": 179, "forms": 52, "paths": 630}, "r²SCAN": {"forms": 21, "paths": 14, "further_tops_looked_at": 8}}, "forms": [{"form": "A", "Ta": {"height_A": 0.51, "neighbours_A": {"Cu": [2.58, 2.61, 2.63, 2.64, 2.65, 2.67, 2.68, 2.69, 2.72, 2.73, 2.78, 2.81, 2.82]}, "next_atom_beyond_those_A": 3.5, "Voronoi_volume_A3": 13.7, "from_the_nearest_Cu_site_A": 0.26, "Bader_charge_e": 1.24, "moment_muB": 0.0}, "Cu_atom_farthest_off_a_site": {"height_A": 0.44, "neighbours_A": {"Cu": [2.27, 2.29, 2.31, 2.32, 2.36, 2.36, 2.38, 2.51]}, "next_atom_beyond_those_A": 2.82, "Voronoi_volume_A3": 11.0, "from_the_nearest_Cu_site_A": 1.8}, "Ta_to_that_A": 2.82, "host_atoms_well_off_their_sites": 1, "over_the_lowest_form_eV": {"r²SCAN": 0.0}}, {"form": "B", "Ta": {"height_A": 1.43, "neighbours_A": {"Cu": [2.56, 2.57, 2.58, 2.58, 2.64, 2.64, 2.69, 2.69, 2.8, 2.84, 2.85, 2.88, 2.99]}, "next_atom_beyond_those_A": 3.59, "Voronoi_volume_A3": 13.9, "from_the_nearest_Cu_site_A": 0.14, "Bader_charge_e": 1.2, "moment_muB": 0.0}, "Cu_atom_farthest_off_a_site": {"height_A": 0.48, "neighbours_A": {"Cu": [2.27, 2.28, 2.3, 2.31, 2.32, 2.33, 2.35, 2.41]}, "next_atom_beyond_those_A": 3.12, "Voronoi_volume_A3": 10.8, "from_the_nearest_Cu_site_A": 1.91}, "Ta_to_that_A": 4.16, "host_atoms_well_off_their_sites": 1, "over_the_lowest_form_eV": {"r²SCAN": 0.12}}, {"form": "C", "Ta": {"height_A": 0.79, "neighbours_A": {"Cu": [2.43, 2.56, 2.57, 2.57, 2.58, 2.69, 2.71, 2.75, 2.75, 2.75, 2.8]}, "next_atom_beyond_those_A": 3.24, "Voronoi_volume_A3": 13.9, "from_the_nearest_Cu_site_A": 0.29, "Bader_charge_e": 1.23, "moment_muB": 0.0}, "Cu_atom_farthest_off_a_site": {"height_A": 0.49, "neighbours_A": {"Cu": [2.27, 2.29, 2.29, 2.31, 2.31, 2.32, 2.39, 2.4]}, "next_atom_beyond_those_A": 3.22, "Voronoi_volume_A3": 10.8, "from_the_nearest_Cu_site_A": 1.97}, "Ta_to_that_A": 4.06, "host_atoms_well_off_their_sites": 1, "over_the_lowest_form_eV": {"r²SCAN": 0.33}}, {"form": "D", "Ta": {"height_A": 0.2, "neighbours_A": {"Cu": [2.64, 2.64, 2.65, 2.7, 2.7, 2.72, 2.73, 2.77, 2.78, 2.91, 2.93, 3.16, 3.24, 3.24]}, "next_atom_beyond_those_A": 3.49, "Voronoi_volume_A3": 15.5, "from_the_nearest_Cu_site_A": 0.96, "Bader_charge_e": 1.26, "moment_muB": 0.0}, "Cu_atom_farthest_off_a_site": {"height_A": 0.48, "neighbours_A": {"Cu": [2.3, 2.3, 2.32, 2.32, 2.34, 2.36, 2.43, 2.45, 2.48]}, "next_atom_beyond_those_A": 3.19, "Voronoi_volume_A3": 10.7, "from_the_nearest_Cu_site_A": 1.94}, "Ta_to_that_A": 5.37, "host_atoms_well_off_their_sites": 2, "over_the_lowest_form_eV": {"r²SCAN": 0.67}}, {"form": "E", "Ta": {"height_A": 0.79, "neighbours_A": {"Cu": [2.49, 2.53, 2.53, 2.54, 2.65, 2.65, 2.69, 2.79, 2.83, 2.83, 2.9, 3.14, 3.15, 3.17, 3.24]}, "next_atom_beyond_those_A": 3.72, "Voronoi_volume_A3": 13.7, "from_the_nearest_Cu_site_A": 0.75, "Bader_charge_e": 1.22, "moment_muB": 0.0}, "Cu_atom_farthest_off_a_site": {"height_A": 0.21, "neighbours_A": {"Cu": [2.28, 2.29, 2.32, 2.34, 2.44, 2.51, 2.53, 2.68, 2.78, 2.84, 2.95]}, "next_atom_beyond_those_A": 3.49, "Voronoi_volume_A3": 11.7, "from_the_nearest_Cu_site_A": 1.43}, "Ta_to_that_A": 5.01, "host_atoms_well_off_their_sites": 4, "over_the_lowest_form_eV": {"r²SCAN": 0.91}}, {"form": "F", "Ta": {"height_A": 0.13, "neighbours_A": {"Cu": [2.63, 2.64, 2.67, 2.68, 2.68, 2.71, 2.72, 2.76, 2.77, 2.81, 2.83]}, "next_atom_beyond_those_A": 3.22, "Voronoi_volume_A3": 15.3, "from_the_nearest_Cu_site_A": 1.06, "Bader_charge_e": 1.27, "moment_muB": 0.0}, "Cu_atom_farthest_off_a_site": {"height_A": 0.46, "neighbours_A": {"Cu": [2.27, 2.28, 2.29, 2.29, 2.33, 2.33, 2.38, 2.42]}, "next_atom_beyond_those_A": 3.05, "Voronoi_volume_A3": 10.8, "from_the_nearest_Cu_site_A": 1.96}, "Ta_to_that_A": 5.36, "host_atoms_well_off_their_sites": 2, "over_the_lowest_form_eV": {"r²SCAN": 0.97}}, {"form": "G", "Ta": {"height_A": 0.11, "neighbours_A": {"Cu": [2.4, 2.41, 2.41, 2.5, 2.51, 2.54, 2.59, 2.59]}, "next_atom_beyond_those_A": 2.93, "Voronoi_volume_A3": 12.8, "from_the_nearest_Cu_site_A": 1.78, "Bader_charge_e": 1.16, "moment_muB": 0.0}, "over_the_lowest_form_eV": {"r²SCAN": 1.5}}], "lowest_form_over_the_lowest_state_of_Ta_here_eV": {"r²SCAN": 0.64, "PBEsol": 0.69, "RPBE": 0.57}, "main_hops": [{"hop": 1, "between_forms": ["E", "C"], "atoms_that_move_A": [["Cu", 1.99], ["Ta", 1.79], ["Cu", 1.71], ["Cu", 0.85]], "Ta_at_the_top": {"height_A": 0.74, "neighbours_A": {"Cu": [2.45, 2.5, 2.52, 2.61, 2.61, 2.62, 2.66, 2.91, 2.92, 3.0, 3.03, 3.05]}, "next_atom_beyond_those_A": 3.19, "Voronoi_volume_A3": 14.2, "Bader_charge_e": 1.24, "moment_muB": 0.0}, "top_over_its_two_ends_eV": {"r²SCAN": [0.17, 0.76]}, "top_over_the_lowest_form_eV": {"r²SCAN": 1.08}}, {"hop": 2, "between_forms": ["D", "F"], "atoms_that_move_A": [["Cu", 2.1], ["Cu", 2.04], ["Cu", 1.86]], "Cu_at_the_top": {"height_A": 0.7, "neighbours_A": {"Cu": [2.33, 2.38, 2.39, 2.41, 2.44, 2.49, 2.5, 2.58, 3.02], "Ta": [2.78]}, "next_atom_beyond_those_A": 3.33, "Voronoi_volume_A3": 12.0, "Bader_charge_e": -0.12, "moment_muB": 0.0}, "top_over_its_two_ends_eV": {"r²SCAN": [0.57, 0.27]}, "top_over_the_lowest_form_eV": {"r²SCAN": 1.24}}, {"hop": 3, "between_forms": ["one that isn't listed", "one that isn't listed"], "atoms_that_move_A": [["Ta", 2.57], ["Cu", 2.44], ["Cu", 2.4], ["Cu", 1.95]], "Ta_at_the_top": {"height_A": 1.43, "neighbours_A": {"Cu": [2.5, 2.5, 2.51, 2.52, 2.6, 2.61, 2.63, 2.67, 2.69, 2.81, 3.01]}, "next_atom_beyond_those_A": 3.25, "Voronoi_volume_A3": 13.6, "Bader_charge_e": 1.2, "moment_muB": 0.0}, "top_over_the_lowest_form_eV": {"r²SCAN": 1.78}}, {"hop": 4, "between_forms": ["one that isn't listed", "one that isn't listed"], "atoms_that_move_A": [["Cu", 2.43], ["Cu", 2.28], ["Cu", 2.02]], "Cu_at_the_top": {"height_A": 0.9, "neighbours_A": {"Cu": [2.26, 2.35, 2.39, 2.39, 2.4, 2.5, 2.53], "Ta": [2.47]}, "next_atom_beyond_those_A": 2.94, "Voronoi_volume_A3": 11.8, "Bader_charge_e": -0.17, "moment_muB": 0.0}, "top_over_the_lowest_form_eV": {"r²SCAN": 1.82}}, {"hop": 5, "between_forms": ["B", "G"], "atoms_that_move_A": [["Cu", 2.48], ["Cu", 2.13], ["Ta", 2.01]], "Ta_at_the_top": {"height_A": 0.75, "neighbours_A": {"Cu": [2.38, 2.44, 2.45, 2.45, 2.46, 2.55, 2.69, 2.77, 2.84, 2.86, 2.91]}, "next_atom_beyond_those_A": 3.4, "Voronoi_volume_A3": 12.9, "Bader_charge_e": 1.17, "moment_muB": 0.0}, "top_over_its_two_ends_eV": {"r²SCAN": [1.71, 0.34]}, "top_over_the_lowest_form_eV": {"r²SCAN": 1.83}}], "lowest_route_along_[1-10]": {"highest_hop": 2, "migration_barrier_eV": {"r²SCAN": 1.24, "PBEsol": 1.28, "RPBE": 1.13}}, "lowest_route_along_[11-3]": {"hops_in_a_repeat": 18, "repeat_A": {"[1-10]": 5.06, "[11-3]": 11.86}, "highest_hop": 5, "migration_barrier_eV": {"r²SCAN": 1.83, "PBEsol": 1.88, "RPBE": 1.55}}}], "result": {"in the perfect crystal": {"carried_in_r²SCAN_by": "Ta in place of Cu, with one Cu vacancy", "activation_energy_eV": {"r²SCAN": 1.89, "PBEsol": 1.97, "RPBE": 1.76}}, "along [1-10]": {"carried_in_r²SCAN_by": "Ta in place of Cu, with one Cu vacancy", "activation_energy_eV": {"r²SCAN": 1.41, "PBEsol": 1.5, "RPBE": 1.26}}, "along [11-3]": {"carried_in_r²SCAN_by": "Ta in place of Cu, with one Cu vacancy", "activation_energy_eV": {"r²SCAN": 2.07, "PBEsol": 2.18, "RPBE": 1.83}}, "segregation_energy_eV_negative_if_bound": {"r²SCAN": -0.42, "PBEsol": -0.45, "RPBE": -0.29}, "easiest_top_over_the_lowest_state_in_the_perfect_crystal_eV": {"r²SCAN": 0.99, "PBEsol": 1.05, "RPBE": 0.96}, "easiest_direction_less_the_perfect_crystal_eV": {"r²SCAN": -0.48, "PBEsol": -0.47, "RPBE": -0.5}, "agreement": "The methods agree on the sign. In r²SCAN, PBEsol and RPBE the activation energy is lower along the boundary. They span 0.03 eV, or 6% of the largest.", "with_the_segregation_energy_counted": {"about": "That difference plus the segregation energy is the change in the activation energy of the flux of Ta, while it's dilute and in equilibrium with the perfect crystal. A strongly bound one soon fills its sites, and then gains less.", "easiest_direction_less_the_perfect_crystal_eV": {"r²SCAN": -0.9, "PBEsol": -0.92, "RPBE": -0.8}, "agreement": "The methods agree on the sign. In r²SCAN, PBEsol and RPBE that flux has a lower activation energy along the boundary. They span 0.12 eV, or 13% of the largest."}, "log10_rates": {"about": "The common logarithm of (kT/h) exp(−E/kT), per second, with that activation energy as E. The prefactor is assumed, and entropies and correlation are left out, so it may be off by a few powers of ten.", "at_100_C": {"easiest direction": {"r²SCAN": -6.2, "PBEsol": -7.4, "RPBE": -4.1, "spread": 3.3}, "perfect crystal": {"r²SCAN": -12.6, "PBEsol": -13.7, "RPBE": -10.9, "spread": 2.8}}, "at_400_C": {"easiest direction": {"r²SCAN": 2.6, "PBEsol": 1.9, "RPBE": 3.7, "spread": 1.8}, "perfect crystal": {"r²SCAN": -1.0, "PBEsol": -1.6, "RPBE": -0.0, "spread": 1.6}}}}, "structures": {"of": "Ta in place of Cu, with one Cu vacancy, at the boundary, relaxed in r²SCAN", "cell_A": [[10.1135, 0.0, 0.0], [5.0567, 11.8591, 0.0], [0.0, 0.0, 24.1077]], "boundary_at_z_A": 12.05, "symbols": "Cu Cu Cu Cu Cu Cu Cu Cu Cu Cu Cu Cu Cu Cu Cu Cu Cu Cu Cu Cu Cu Cu Cu Cu Cu Cu Cu Cu Cu Cu Cu Cu Cu Cu Cu Cu Cu Cu Cu Cu Cu Cu Cu Cu Cu Cu Cu Cu Cu Cu Cu Cu Cu Cu Cu Cu Cu Cu Cu Cu Cu Cu Cu Cu Cu Cu Cu Cu Cu Cu Cu Cu Cu Cu Cu Cu Cu Cu Cu Cu Cu Cu Cu Cu Cu Cu Cu Cu Cu Cu Cu Cu Cu Cu Cu Cu Cu Cu Cu Cu Cu Cu Cu Cu Cu Cu Cu Cu Cu Cu Cu Cu Cu Cu Cu Cu Cu Cu Cu Cu Cu Cu Cu Cu Cu Cu Cu Cu Cu Cu Cu Cu Cu Cu Cu Cu Cu Cu Cu Cu Cu Cu Cu Cu Cu Cu Cu Cu Cu Cu Cu Cu Cu Cu Cu Cu Cu Cu Cu Cu Cu Cu Cu Cu Cu Cu Cu Cu Cu Cu Cu Cu Cu Cu Cu Cu Cu Cu Cu Cu Cu Cu Cu Cu Cu Cu Cu Cu Cu Cu Cu Cu Cu Cu Cu Cu Cu Cu Cu Cu Cu Cu Cu Cu Cu Cu Cu Cu Cu Cu Cu Cu Cu Cu Cu Cu Cu Cu Cu Cu Cu Cu Cu Cu Cu Cu Cu Cu Cu Cu Cu Cu Cu Cu Cu Cu Cu Cu Cu Cu Cu Cu Cu Cu Cu Cu Ta", "lowest_form_A": [[1.26, 0.14, 0.59], [0.0, 2.31, 0.65], [1.26, 4.42, 1.07], [0.0, 6.72, 1.41], [1.26, 8.96, 1.5], [1.26, 3.03, 22.61], [0.0, 0.79, 22.69], [1.26, 10.34, 23.04], [0.0, 8.24, 23.46], [1.26, 6.07, 23.52], [3.79, 0.14, 0.59], [2.53, 2.31, 0.65], [3.79, 4.42, 1.07], [2.53, 6.72, 1.41], [3.79, 8.96, 1.5], [3.79, 3.03, 22.61], [2.53, 0.79, 22.69], [3.79, 10.34, 23.04], [2.53, 8.24, 23.46], [3.79, 6.07, 23.52], [6.32, 0.14, 0.59], [5.06, 2.31, 0.65], [6.32, 4.42, 1.07], [5.06, 6.72, 1.41], [6.32, 8.96, 1.5], [6.32, 3.03, 22.61], [5.06, 0.79, 22.69], [6.32, 10.34, 23.04], [5.06, 8.24, 23.46], [6.32, 6.07, 23.52], [8.85, 0.14, 0.59], [7.58, 2.31, 0.65], [8.85, 4.42, 1.07], [7.58, 6.72, 1.41], [8.85, 8.96, 1.5], [8.85, 3.03, 22.61], [7.58, 0.79, 22.69], [8.85, 10.34, 23.04], [7.58, 8.24, 23.46], [8.85, 6.07, 23.52], [-0.0, 10.95, 2.37], [1.26, 1.33, 2.7], [0.0, 3.47, 3.0], [1.26, 5.67, 3.31], [0.0, 7.89, 3.59], [1.26, 9.94, 4.19], [0.0, 0.26, 4.62], [1.26, 2.44, 4.94], [0.0, 4.62, 5.24], [1.26, 6.8, 5.55], [-0.0, 8.91, 6.04], [1.26, 11.04, 6.51], [0.01, 1.38, 6.85], [1.27, 3.58, 7.19], [0.01, 5.74, 7.49], [1.27, 7.89, 7.91], [-0.01, 9.97, 8.43], [1.27, 0.32, 8.76], [0.01, 2.52, 9.1], [1.26, 4.7, 9.51], [0.05, 6.86, 9.79], [1.26, 8.98, 10.4], [-0.01, 11.12, 10.62], [1.27, 1.52, 11.0], [0.02, 3.62, 11.43], [1.26, 11.68, 12.63], [0.02, 9.48, 12.66], [0.03, 8.35, 14.94], [0.0, 5.07, 13.46], [1.26, 2.85, 13.56], [-0.0, 0.88, 14.42], [1.26, 10.52, 14.73], [1.26, 6.19, 15.27], [0.0, 3.94, 15.64], [1.26, 1.89, 16.24], [0.0, 11.6, 16.66], [1.26, 9.41, 16.93], [0.01, 7.25, 17.22], [1.26, 5.06, 17.55], [0.0, 2.95, 18.08], [1.26, 0.83, 18.58], [0.0, 10.5, 18.88], [1.26, 8.32, 19.17], [-0.0, 6.15, 19.48], [1.26, 4.0, 19.92], [0.0, 1.94, 20.52], [1.26, 11.57, 20.81], [0.0, 9.37, 21.12], [1.26, 7.23, 21.4], [0.0, 5.02, 21.74], [2.53, 10.95, 2.37], [3.79, 1.32, 2.7], [2.53, 3.47, 3.0], [3.79, 5.66, 3.31], [2.53, 7.89, 3.59], [3.8, 9.95, 4.2], [2.52, 0.26, 4.61], [3.79, 2.43, 4.92], [2.53, 4.62, 5.24], [3.79, 6.8, 5.54], [2.53, 8.91, 6.05], [3.8, 11.04, 6.52], [2.52, 1.38, 6.85], [3.79, 3.55, 7.15], [2.52, 5.74, 7.49], [3.78, 7.87, 7.91], [2.54, 9.98, 8.43], [3.78, 0.32, 8.75], [2.52, 2.52, 9.1], [3.79, 4.65, 9.37], [2.48, 6.86, 9.79], [3.79, 8.85, 10.54], [2.54, 11.13, 10.62], [3.79, 1.53, 11.0], [2.51, 3.62, 11.43], [3.72, 5.77, 11.48], [3.79, 11.69, 12.64], [2.5, 9.48, 12.65], [3.8, 7.41, 13.12], [2.52, 5.08, 13.46], [3.8, 2.85, 13.55], [2.53, 0.88, 14.42], [3.78, 10.51, 14.73], [2.49, 8.35, 14.94], [3.79, 6.17, 15.34], [2.53, 3.94, 15.64], [3.79, 1.9, 16.24], [2.53, 11.6, 16.66], [3.78, 9.42, 16.95], [2.52, 7.25, 17.22], [3.79, 5.06, 17.57], [2.53, 2.95, 18.08], [3.79, 0.83, 18.58], [2.52, 10.5, 18.88], [3.79, 8.32, 19.17], [2.53, 6.15, 19.48], [3.79, 4.0, 19.92], [2.53, 1.94, 20.52], [3.79, 11.57, 20.81], [2.53, 9.37, 21.12], [3.79, 7.23, 21.4], [2.53, 5.02, 21.74], [5.06, 10.95, 2.37], [6.32, 1.32, 2.69], [5.06, 3.47, 2.99], [6.32, 5.66, 3.3], [5.06, 7.9, 3.59], [6.32, 9.95, 4.2], [5.06, 0.25, 4.6], [6.32, 2.43, 4.92], [5.06, 4.61, 5.22], [6.32, 6.8, 5.54], [5.06, 8.91, 6.06], [6.32, 11.04, 6.54], [5.06, 1.37, 6.84], [6.32, 3.55, 7.14], [5.06, 5.73, 7.46], [6.32, 7.87, 7.91], [5.06, 9.94, 8.47], [6.32, 0.31, 8.75], [5.06, 2.5, 9.08], [6.32, 4.64, 9.37], [5.04, 6.84, 9.73], [6.32, 8.84, 10.54], [5.06, 11.08, 10.64], [6.32, 1.52, 11.0], [5.05, 3.62, 11.4], [6.32, 5.78, 11.47], [6.32, 11.69, 12.65], [5.05, 9.52, 12.69], [6.32, 7.43, 13.14], [5.05, 5.11, 13.46], [6.32, 2.87, 13.54], [5.06, 0.88, 14.41], [6.32, 10.52, 14.75], [5.05, 8.38, 15.04], [6.32, 6.18, 15.34], [5.06, 3.95, 15.63], [6.32, 1.9, 16.24], [5.05, 11.6, 16.66], [6.32, 9.42, 16.97], [5.05, 7.24, 17.26], [6.32, 5.05, 17.57], [5.06, 2.95, 18.08], [6.32, 0.83, 18.58], [5.05, 10.5, 18.89], [6.32, 8.32, 19.18], [5.06, 6.14, 19.49], [6.32, 3.99, 19.92], [5.06, 1.94, 20.52], [6.32, 11.57, 20.81], [5.06, 9.37, 21.12], [6.32, 7.23, 21.41], [5.06, 5.01, 21.74], [7.58, 10.95, 2.37], [8.85, 1.32, 2.7], [7.59, 3.47, 2.99], [8.85, 5.66, 3.31], [7.59, 7.9, 3.59], [8.85, 9.95, 4.2], [7.59, 0.25, 4.61], [8.85, 2.43, 4.92], [7.59, 4.61, 5.22], [8.85, 6.8, 5.54], [7.58, 8.91, 6.06], [8.84, 11.04, 6.52], [7.59, 1.37, 6.84], [8.85, 3.55, 7.15], [7.59, 5.73, 7.46], [8.86, 7.87, 7.91], [7.59, 9.94, 8.47], [8.87, 0.32, 8.75], [7.59, 2.5, 9.08], [8.86, 4.65, 9.38], [7.6, 6.84, 9.72], [8.86, 8.85, 10.54], [7.58, 11.08, 10.64], [8.86, 1.53, 11.0], [7.59, 3.62, 11.4], [8.92, 5.78, 11.48], [8.85, 11.69, 12.64], [7.58, 9.52, 12.69], [8.83, 7.41, 13.13], [7.59, 5.11, 13.46], [8.84, 2.85, 13.54], [7.58, 0.88, 14.41], [8.86, 10.51, 14.73], [7.59, 8.38, 15.04], [8.85, 6.17, 15.34], [7.59, 3.95, 15.63], [8.85, 1.9, 16.24], [7.59, 11.6, 16.66], [8.86, 9.41, 16.95], [7.59, 7.24, 17.26], [8.85, 5.06, 17.57], [7.58, 2.94, 18.08], [8.85, 0.83, 18.58], [7.59, 10.5, 18.89], [8.85, 8.32, 19.17], [7.58, 6.14, 19.49], [8.85, 3.99, 19.92], [7.58, 1.94, 20.52], [8.85, 11.57, 20.81], [7.59, 9.37, 21.12], [8.85, 7.23, 21.4], [7.58, 5.01, 21.74], [1.25, 7.1, 12.29]], "top_of_the_easiest_route_A": [[1.26, 0.14, 0.59], [0.0, 2.31, 0.65], [1.26, 4.42, 1.07], [0.0, 6.72, 1.41], [1.26, 8.96, 1.5], [1.26, 3.03, 22.61], [0.0, 0.79, 22.69], [1.26, 10.34, 23.04], [0.0, 8.24, 23.46], [1.26, 6.07, 23.52], [3.79, 0.14, 0.59], [2.53, 2.31, 0.65], [3.79, 4.42, 1.07], [2.53, 6.72, 1.41], [3.79, 8.96, 1.5], [3.79, 3.03, 22.61], [2.53, 0.79, 22.69], [3.79, 10.34, 23.04], [2.53, 8.24, 23.46], [3.79, 6.07, 23.52], [6.32, 0.14, 0.59], [5.06, 2.31, 0.65], [6.32, 4.42, 1.07], [5.06, 6.72, 1.41], [6.32, 8.96, 1.5], [6.32, 3.03, 22.61], [5.06, 0.79, 22.69], [6.32, 10.34, 23.04], [5.06, 8.24, 23.46], [6.32, 6.07, 23.52], [8.85, 0.14, 0.59], [7.58, 2.31, 0.65], [8.85, 4.42, 1.07], [7.58, 6.72, 1.41], [8.85, 8.96, 1.5], [8.85, 3.03, 22.61], [7.58, 0.79, 22.69], [8.85, 10.34, 23.04], [7.58, 8.24, 23.46], [8.85, 6.07, 23.52], [0.01, 10.94, 2.37], [1.28, 1.31, 2.7], [0.02, 3.45, 2.99], [1.29, 5.65, 3.3], [0.03, 7.88, 3.58], [1.29, 9.93, 4.2], [0.03, 0.24, 4.63], [1.3, 2.42, 4.94], [0.05, 4.59, 5.23], [1.32, 6.78, 5.54], [0.05, 8.88, 6.05], [1.3, 11.01, 6.52], [0.06, 1.36, 6.88], [1.35, 3.52, 7.19], [0.09, 5.69, 7.46], [1.34, 7.83, 7.93], [0.04, 9.88, 8.45], [1.34, 0.34, 8.81], [0.17, 2.5, 9.16], [1.44, 4.58, 9.48], [0.02, 6.81, 9.68], [1.27, 8.77, 10.55], [0.03, 10.99, 10.62], [0.04, 3.71, 11.49], [1.15, 5.87, 11.53], [1.17, 11.7, 12.62], [-0.07, 9.54, 12.7], [1.19, 7.47, 13.19], [-0.12, 5.19, 13.52], [1.18, 3.01, 13.68], [-0.06, 0.91, 14.36], [1.2, 10.55, 14.72], [-0.07, 8.43, 15.06], [1.18, 6.23, 15.41], [-0.07, 4.01, 15.7], [1.2, 1.93, 16.22], [-0.06, 11.64, 16.63], [1.22, 9.46, 16.96], [-0.06, 7.29, 17.29], [1.22, 5.09, 17.61], [-0.05, 2.96, 18.08], [1.22, 0.86, 18.58], [-0.04, 10.53, 18.88], [1.23, 8.35, 19.19], [-0.03, 6.17, 19.51], [1.24, 4.0, 19.93], [-0.03, 1.95, 20.53], [1.25, 11.58, 20.8], [-0.02, 9.39, 21.12], [1.25, 7.24, 21.42], [-0.01, 5.02, 21.75], [2.54, 10.94, 2.37], [3.8, 1.31, 2.69], [2.54, 3.45, 2.99], [3.81, 5.66, 3.3], [2.56, 7.88, 3.59], [3.82, 9.94, 4.2], [2.55, 0.23, 4.62], [3.82, 2.4, 4.9], [2.57, 4.6, 5.23], [3.84, 6.79, 5.54], [2.57, 8.89, 6.06], [3.83, 11.02, 6.54], [2.58, 1.34, 6.84], [3.89, 3.51, 7.08], [2.61, 5.7, 7.48], [3.83, 7.84, 7.93], [2.57, 9.92, 8.44], [3.86, 0.25, 8.74], [2.71, 2.47, 9.09], [3.98, 4.6, 9.25], [2.61, 6.76, 9.83], [3.8, 8.87, 10.46], [2.54, 11.03, 10.62], [4.14, 1.44, 10.9], [3.34, 4.91, 11.45], [3.7, 11.68, 12.62], [2.47, 9.5, 12.68], [3.67, 7.21, 12.52], [2.38, 5.18, 13.56], [3.64, 2.85, 13.18], [2.42, 0.96, 14.33], [3.73, 10.55, 14.73], [2.5, 8.4, 15.0], [3.73, 6.22, 15.3], [2.48, 4.0, 15.68], [3.72, 1.92, 16.22], [2.47, 11.64, 16.65], [3.75, 9.45, 16.94], [2.48, 7.28, 17.26], [3.76, 5.09, 17.56], [2.48, 2.97, 18.08], [3.75, 0.85, 18.58], [2.49, 10.52, 18.88], [3.76, 8.35, 19.18], [2.5, 6.17, 19.5], [3.77, 4.01, 19.91], [2.5, 1.95, 20.52], [3.77, 11.58, 20.8], [2.52, 9.39, 21.12], [3.78, 7.24, 21.41], [2.52, 5.02, 21.74], [5.07, 10.95, 2.38], [6.34, 1.31, 2.69], [5.07, 3.45, 2.98], [6.34, 5.66, 3.29], [5.08, 7.88, 3.58], [6.34, 9.93, 4.2], [5.08, 0.22, 4.6], [6.35, 2.41, 4.91], [5.11, 4.6, 5.2], [6.38, 6.79, 5.52], [5.09, 8.9, 6.06], [6.36, 11.02, 6.55], [5.11, 1.33, 6.82], [6.41, 3.53, 7.11], [5.15, 5.72, 7.43], [6.34, 7.85, 7.91], [5.1, 9.94, 8.46], [6.38, 0.26, 8.75], [5.23, 2.46, 9.01], [6.46, 4.62, 9.33], [5.04, 6.8, 9.78], [6.31, 8.82, 10.54], [5.08, 11.1, 10.62], [6.6, 1.45, 10.96], [5.25, 3.51, 11.32], [6.26, 5.71, 11.46], [6.2, 11.52, 12.66], [4.94, 9.43, 12.67], [6.24, 7.4, 13.1], [4.91, 5.11, 13.4], [6.26, 2.92, 13.56], [4.96, 0.95, 14.38], [6.24, 10.52, 14.78], [4.96, 8.37, 14.96], [6.23, 6.2, 15.33], [4.98, 3.97, 15.59], [6.25, 1.93, 16.21], [5.0, 11.64, 16.65], [6.26, 9.45, 16.97], [5.0, 7.28, 17.23], [6.27, 5.08, 17.56], [5.01, 2.97, 18.06], [6.28, 0.86, 18.57], [5.02, 10.53, 18.88], [6.28, 8.34, 19.18], [5.03, 6.17, 19.48], [6.29, 4.01, 19.91], [5.03, 1.96, 20.52], [6.3, 11.58, 20.81], [5.04, 9.39, 21.12], [6.3, 7.24, 21.41], [5.05, 5.02, 21.74], [7.59, 10.94, 2.37], [8.86, 1.31, 2.7], [7.6, 3.45, 2.98], [8.88, 5.65, 3.3], [7.62, 7.88, 3.58], [8.88, 9.92, 4.2], [7.61, 0.23, 4.61], [8.88, 2.41, 4.93], [7.64, 4.6, 5.2], [8.91, 6.79, 5.52], [7.62, 8.89, 6.05], [8.89, 11.0, 6.52], [7.64, 1.34, 6.85], [8.94, 3.53, 7.15], [7.68, 5.7, 7.44], [8.89, 7.84, 7.88], [7.62, 9.9, 8.47], [8.9, 0.3, 8.77], [7.74, 2.48, 9.07], [8.98, 4.63, 9.38], [7.57, 6.83, 9.69], [8.85, 8.78, 10.55], [7.6, 11.04, 10.64], [9.09, 1.53, 11.04], [7.68, 3.6, 11.42], [8.77, 5.83, 11.48], [8.75, 11.74, 12.6], [7.53, 9.49, 12.7], [8.79, 7.44, 13.17], [7.49, 5.14, 13.48], [8.79, 2.93, 13.6], [7.51, 0.91, 14.39], [8.77, 10.57, 14.72], [7.5, 8.4, 15.04], [8.76, 6.22, 15.39], [7.52, 3.98, 15.64], [8.8, 1.92, 16.21], [7.52, 11.64, 16.64], [8.78, 9.47, 16.96], [7.52, 7.28, 17.27], [8.8, 5.09, 17.61], [7.54, 2.96, 18.07], [8.8, 0.86, 18.58], [7.54, 10.53, 18.89], [8.81, 8.35, 19.19], [7.55, 6.17, 19.5], [8.82, 4.0, 19.92], [7.55, 1.95, 20.52], [8.83, 11.58, 20.8], [7.57, 9.39, 21.12], [8.83, 7.24, 21.42], [7.57, 5.02, 21.74], [1.66, 1.72, 11.38]]}, "run_times": ["search for forms and paths on the learned potential PET-MAD, 24 runs (107 to 249 atoms): 2 to 5,028 s each on 8 vCPUs (AMD EPYC, AMD EPYC 9755).", "search for forms and paths on the learned potential PET-MAD, 3 runs (247 to 249 atoms): 98 to 10,504 s each on 16 vCPUs (AMD EPYC 9755).", "force constants on the learned potential PET-MAD, from which DFT's optimiser starts, 53 runs (247 to 249 atoms): 78 to 595 s each on 8 vCPUs (AMD EPYC 9755).", "r²SCAN relaxations of forms, paths and saddles in the DFT code, 60 runs (247 to 249 atoms): 19 to 194 s each on one H100.", "r²SCAN single point, with a search for lower electronic states, in the DFT code, 27 runs (247 to 249 atoms): 54 to 79 s each on one H100.", "PBEsol stresses of the perfect crystal, for its lattice, in the DFT code (1 atoms): 4 s on 16 vCPUs (AMD EPYC).", "PBEsol single point, with a search for lower electronic states, in the DFT code, 10 runs (247 to 249 atoms): 37 to 48 s each on one H100.", "RPBE stresses of the perfect crystal, for its lattice, in the DFT code (1 atoms): 5 s on 16 vCPUs (AMD EPYC).", "RPBE single point, with a search for lower electronic states, in the DFT code, 10 runs (247 to 249 atoms): 40 to 59 s each on one H100.", "r²SCAN single point, with a search for lower electronic states, in the DFT code, 7 runs (107 to 248 atoms): 23 to 76 s each on one H200.", "PBEsol single point, with a search for lower electronic states, in the DFT code, 5 runs (107 to 248 atoms): 18 to 39 s each on one H200.", "RPBE single point, with a search for lower electronic states, in the DFT code, 5 runs (107 to 248 atoms): 18 to 40 s each on one H200.", "r²SCAN relaxations of forms, paths and saddles in the DFT code, 8 runs (107 to 108 atoms): 240 to 584 s each on 8 vCPUs (AMD EPYC, Intel Xeon).", "r²SCAN single point, with a search for lower electronic states, in the DFT code (108 atoms): 371 s on 16 vCPUs (AMD EPYC).", "PBEsol single point, with a search for lower electronic states, in the DFT code (108 atoms): 311 s on 8 vCPUs (AMD EPYC).", "RPBE single point, with a search for lower electronic states, in the DFT code (108 atoms): 339 s on 8 vCPUs (AMD EPYC)."]}